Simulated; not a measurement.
{"formula": "Mg2Co3Sn", "space_group": "R-3m", "property": "electric field gradients and quadrupole couplings", "method": {"name": "r²SCAN", "program": "dft", "known_error": "In our tests on 74 crystals, none a known magnet or with a U, 83 quadrupole couplings lay typically 10% from the measured ones, but small ones can be far off, and in four salts with nearly degenerate d orbitals Fe's Mössbauer splittings were mostly 1.6 to 3 times too large."}, "notes": ["The gradients are for atoms at rest. Vzz is the tensor's principal value of largest size. A coupling is the size of eQVzz/h, for the isotope's tabulated quadrupole moment Q (Stone, IAEA, INDC(NDS)-0833, 2021).", "Spin–orbit coupling is left out, which can move the gradients at and beside Sn. In our tests it moved some heavy elements' by next to nothing, and Bi's in Bi₂Se₃ by over half.", "The gradients are those of the magnetic state, whose order, uneven filling of the orbitals or slight distortion can give a site a gradient or an asymmetry that the structure's symmetry forbids. Where it makes a site's atoms differ, the largest is given. An NQR line leaves out the hyperfine field of that order, which would split it.", "The remaining notes are on the crystal's structure and ground state.", "r²SCAN puts the magnetic metals Cr, Fe and Co too low in energy beside many of their compounds, so one that has been made can seem unstable, most of all where that element is among its competing phases.", "r²SCAN can give a metal moments that are too large, or that the real one lacks, and can choose the wrong order."], "caution": "Some of these results are doubtful; see the notes after them.", "structure": {"cell": {"a": 5.023, "c": 12.788}, "sites": [["Mg", "6c", 0, 0, 0.386], ["Co", "9d", 0.5, 0, 0.5], ["Sn", "3a", 0, 0, 0]], "relaxed_in": "r²SCAN", "starting_structure": "a guess, made by putting other elements into a known structure and scaling its cell"}, "values": {"sites": {"Mg": {"Vzz_1e21_V_per_m2": -0.41, "asymmetry": 0.0, "isotope": "25Mg", "quadrupole_coupling_size_MHz": 1.98, "highest_NQR_line_MHz": 0.595}, "Co": {"Vzz_1e21_V_per_m2": -2.17, "asymmetry": 0.23, "Vzz_axis": "at right angles to c", "isotope": "59Co", "quadrupole_coupling_size_MHz": 22.0, "highest_NQR_line_MHz": 4.69}, "Sn": {"Vzz_1e21_V_per_m2": -17.0, "asymmetry": 0.0}}}, "ground_state": {"method": "r²SCAN", "program": "dft", "energy_above_hull_meV_per_atom": 134, "magnetic_order": "ferromagnetic"}, "notes_on_the_results": {"notes": ["By Löwdin's projections, Co's d orbitals hold 7.87 electrons, and dxy + dx²−y² − (dxz + dyz)/2 − dz² is −0.15, with z along the axis of Vzz. These counts move charge from anions to cations, so they compare only between sites with like neighbours, and to about 0.03 electron. A positive imbalance makes Vzz more positive, but uneven p orbitals, which aren't counted, often outweigh it.", "At Mg and Sn, a coarser mesh of k-points may change the gradient by up to a quarter, or by 0.04 × 10²¹ V/m² where it is small."]}, "run_times": {"this_property": ["r²SCAN single point with electric field gradients, 2 runs (6 atoms, spin-polarised): 34 s (13×13×13 k-mesh) and 45 s (16×16×16 k-mesh) on 16 vCPUs (AMD EPYC).", "r²SCAN single point (6 atoms, 1,024 k-points, spin-polarised): 62 s on 4 vCPUs (AMD EPYC).", "Together these used 25 vCPU-minutes."]}}